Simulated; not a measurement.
{"formula": "K4Ag3Cl10", "space_group": "I4/mmm", "property": "optical response and colour of a metal", "method": {"name": "r²SCAN+rVV10", "program": "dft", "known_error": "In our tests on 21 metals, its reflectance near 633 nm missed the measured one by 4 percentage points in the median, but by 19 to 28 in copper, TiN and AuAl₂, and in an earlier test by 38 in VN."}, "notes": ["The spectrum is that of independent particles, without local fields or spin–orbit coupling. The free electrons' damping isn't calculated, but taken as 0.1 eV. The transitions between bands are smeared by 0.1 eV, and their lifetimes, which would smooth peaks and dips, are left out.", "A reflectance is a flat surface's at normal incidence, and the colour is that of its mirror reflection in daylight. They and ε are means over polarisations. The film is free-standing and has that mean ε, and the sunlight is AM1.5G. The sphere is far smaller than the wavelength, and a value for a range is a mean over photon energy. The dip is the lowest clear local minimum from 390 to 750 nm, and its place is only rough.", "The lowest plasmon is taken as the first energy at which ε₁ rises through zero with an ε₂ under 2, or under 5 if that zero is sharp. The strongest peak of energy loss can lie far higher."], "caution": "Some of these results are doubtful; see the notes after them.", "structure": {"cell": {"a": 5.014, "c": 35.45}, "sites": [["K", "4e", 0, 0, 0.3004], ["K", "4e", 0, 0, 0.4316], ["Ag", "2a", 0, 0, 0], ["Ag", "4e", 0, 0, 0.1423], ["Cl", "4c", 0, 0.5, 0], ["Cl", "4e", 0, 0, 0.0709], ["Cl", "4e", 0, 0, 0.2141], ["Cl", "8g", 0, 0.5, 0.1394]], "relaxed_in": "r²SCAN+rVV10", "starting_structure": "a calculated one from the Alexandria database"}, "values": {"unscreened_plasma_energy_of_free_electrons_eV": 2.51, "least_unscreened_plasma_energy_over_polarisations_eV": 0.3, "polarisation_of_plasmon_and_onset": "across c", "lowest_plasmon_eV": 2.12, "interband_onset_eV": null, "width_of_clear_window_above_plasmon_eV": 3.56, "reflectance_percent": {"450 nm": 2, "550 nm": 9, "633 nm": 29, "650 nm": 32}, "permittivity_at_633_nm": {"ε1": -0.36, "ε2": 0.98}, "dip_in_reflectance": {"wavelength_nm": 410, "reflectance_percent": 1}, "interband_ε2": {"0.5 eV": 25, "0.75 eV": 18, "1 eV": 2.6, "1.25 eV": 2.4, "1.5 eV": 1.4, "2 eV": 0.86, "3 eV": 0.28, "5 eV": 0.03}, "plasmonic_quality_−ε1/ε2_at_633_nm": 0.36, "colour_CIELAB": {"L*": 41, "a*": 22, "b*": 40, "C*": 46}, "sunlight_absorbed_by_an_opaque_piece_percent": 57, "daylight_through_a_10_nm_film_percent": 91, "width_of_hyperbolic_range_eV": 0.07, "absorption_of_a_small_sphere_in_water_um2_per_um3": {"400 to 700 nm": 12, "700 to 1350 nm": 42}, "mean_interband_ε2_from_800_to_2500_nm": 8.2}, "ground_state": {"method": "r²SCAN+rVV10", "program": "dft", "energy_above_hull_meV_per_atom": 11, "magnetic_order": "none"}, "notes_on_the_results": {"notes": ["The free electrons' plasma energy is 2.51 eV (3.1 across c and 0.3 along c). The plasmon is given for light polarised across c, where the crystal conducts best. With the transitions between bands, the lowest plasmon lies at 2.12 eV, where that polarisation's ε₁ rises through zero and ε₂, with the free electrons' part, is 1.0. By axis, the lowest plasmons are: 2.12 eV across c and 2.06 eV (a zero at 0.57 eV is too damped) along c.", "Up to 8 eV, the mean ε₂ of the transitions between bands has a local peak of 24 at 0.5 eV. For light polarised across c, the ε₂ of the transitions between bands is already over 1 at 0.3 eV, the lowest energy that is looked at, so no onset is given. But it falls under 1 higher up. Counting only energies below 5 eV, it stays there longest from 1.33 eV, and that stretch ends at 5.68 eV. It stays under 1 from the plasmon up to 5.68 eV, which is a clear window of 3.56 eV.", "At 633 nm, by axis, ε is −0.25 + 1.1i across c and −0.58 + 0.73i along c. Depending on the polarisation, it reflects 23% across c and 39% along c, a contrast of 16 points.", "Between 0.5 and 5 eV, a small sphere of it in water absorbs with its most prominent peak at 1.42 eV, where its cross-section for each volume is 92 μm² per μm³ and ε is −3.2 + 1.2i for the polarisation that absorbs most. The sphere's plasmon needs ε₁ near −3.5 and a small ε₂.", "From 0.3 eV, the lowest energy that is looked at, to 0.37 eV the crystal is hyperbolic: ε₁ is negative for one polarisation and positive for another, and in both larger in size than ε₂. The loss matters least at 0.30 eV, where ε is −78 + 37i across c and 50 + 24i along c. Its upper end is set by the positive ε₁, and just beyond it ε is 41 + 45i along c.", "Along the direction that has next to no free electrons, ε₁ is negative near 1.0 eV, just above a strong transition between bands. Local fields would move that resonance up, and its lifetime, which the smearing here gives no far tail, would weaken it. So a contrast, a colour or a hyperbolic range that rests on it is unreliable.", "The remaining notes are on the crystal's structure and ground state.", "By the formula's charges, there are holes on its Ag or its anions, which r²SCAN+rVV10 may spread too far. So the real crystal may have moments or a gap, as most other salts with such holes do in our calculations."]}, "run_times": {"this_property": ["r²SCAN+rVV10 single point with independent-particle optics (17 atoms, 144 k-points, 205 bands, k·p interpolation between the k-points): 57 s on 16 vCPUs (Intel Xeon)."]}}